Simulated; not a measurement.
{"formula": "Ba3Al10GeO20", "space_group": "C2/m", "property": "band gap under pressure", "method": {"name": "r²SCAN, from cells of slightly less and more volume with the shape and atoms relaxed, at 0 K", "program": "dft", "known_error": "In our tests of r²SCAN on nine mostly stiff crystals without moments, the gap's dE/d ln V was on average 1.0 eV from the measured one and its dE/dP 7 meV per GPa, though a soft crystal's error per GPa can be many times that."}, "notes": ["The remaining notes are on the crystal's structure and ground state.", "The gap in r²SCAN is typically 20 to 30% too narrow, by our tests."], "values": {"gap_slope_with_pressure_meV_per_GPa": 48.6, "gap_slope_with_log_volume_eV": -6.59, "least_direct_gap_slope_with_log_volume_eV": -6.1, "hydrostatic_bulk_modulus_GPa": 136}, "structure": {"cell": {"a": 15.6, "b": 11.344, "c": 4.956, "beta": 107.66}, "sites": [["Ba", "2a", 0, 0, 0], ["Ba", "4i", 0.2785, 0, 0.2527], ["Al", "4h", 0, 0.366, 0.5], ["Al", "8j", 0.1359, 0.2888, 0.1656], ["Al", "8j", 0.1466, 0.14, 0.6609], ["Ge", "2b", 0, 0.5, 0], ["O", "4i", 0.1056, 0, 0.5364], ["O", "4i", 0.4376, 0, 0.6157], ["O", "8j", 0.0693, 0.3809, 0.8922], ["O", "8j", 0.0855, 0.2569, 0.4387], ["O", "8j", 0.138, 0.1526, 0.0039], ["O", "8j", 0.2392, 0.3572, 0.3091]], "relaxed_in": "r²SCAN", "starting_structure": "a guess, made by putting other elements into another crystal's structure, and relaxing or resizing it with learned potentials"}, "ground_state": {"method": "r²SCAN", "program": "dft", "energy_above_hull_meV_per_atom": 0, "band_gap_eV": 5.24, "magnetic_order": "none"}, "notes_on_the_results": {"notes": ["With 2% less and more volume (steps of 0.02 in ln V), and the shape and atoms relaxed, the pressure changes by +2.83 and −2.60 GPa, which is a bulk modulus of 136 GPa. Each 1% of volume changes a by 0.40%, b by 0.30% and c by 0.31%, and the angles too.", "The r²SCAN gap changes by +130 meV when squeezed and by −133 meV when stretched, so dE/d ln V is −6.59 eV and dE/dP is 48.6 meV per GPa.", "The least direct gap changes by +121 meV when squeezed and by −123 meV when stretched, so its dE/d ln V is −6.10 eV and its dE/dP is 44.9 meV per GPa."]}, "run_times": {"this_property": ["r²SCAN relaxation in a fixed cell, 7 runs (34 atoms, 96 k-points): from 37 s (2 steps) to 93 s (5 steps) on 16 vCPUs (Intel Xeon), summing to 7.6 min.", "r²SCAN single point with band energies, 3 runs (34 atoms, 24 k-points, bands at 50 k-points): 20 to 30 s each on 16 vCPUs (Intel Xeon), summing to 71 s.", "Together these used 2.3 vCPU-hours."]}}